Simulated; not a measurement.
{"what": "Modifying a surface, as before an etch: Br replaced by F, on Si(100)-(2×1), with one Br on each dimer atom", "coverage": "4 exchanges in the cell, which is 3.4 per nm², or 1/2 for each (1×1) cell of the unreconstructed face", "series": "The coverage changes, through 1, 2, 4, 6 and 8 in the cell.", "method": "Plane-wave PAW DFT in our DFT code, with a smooth cutoff centred on 570 eV, a Γ-centred 3×3 mesh, a dipole correction, and Gaussian smearing of 0.02 eV, extrapolated to zero. Slabs and gases were relaxed in r²SCAN+rVV10. RPBE, rev-vdW-DF2 and HSE06 are single points on the r²SCAN+rVV10 structures and lattice, and of those only rev-vdW-DF2 has dispersion. The cell keeps the untreated lattice, so a modified layer can be strained. Energies have no zero-point, thermal or spin–orbit terms, and none is a barrier. Each slab's energy had a search for lower electronic states, spin-polarised ones included (a lighter one in HSE06). Each gas is the lowest of a few shapes, in each functional's own lowest spin, which needn't be the measured ground state.", "starting_surface": "Br₈H₁₆Si₅₆, over 118.2 Å². The slab was cut from the bulk crystal, with 7 atomic layers and an H-capped back. The lowest 2 layers and their H are held.", "search": "Basin hopping with short anneals, on the learned potentials PET-MAD-XS and PET-MAD-S (1.6), which have no spin, tried 6,224 structures, with the added atoms on the surface, in its bonds and beneath it. The surface's own atoms could move, but none was added or lost beyond the exchange, which fixes only the net composition. A structure didn't count if a molecule had come off, if two like added atoms had bonded, if one lay among the held atoms, or if it stood over 6 Å above the starting top. DFT calculated 7 of them and relaxed 5, with PET-MAD-S choosing the optimiser's steps. The lowest in this cell needn't be the real surface's form, nor one that it can reach.", "known_errors": "This kind's check against measurements passed for structures, and missed for energies and levels. In r²SCAN+rVV10, 25 bond lengths of adatoms on metals, Si and Ge were off by a mean 1.3% (0.03 Å), and the commonest site was right in all 30 layers, though for I on Ni(100) the lowest structure was a rebuilt one, and not the measured overlayer. It overbound H, O, Cl and I on metals by a mean 12% of the bond to the free atom (0.41 eV in 14 cases, against a mark of 8%), and by 28% in the four with a halogen. On those 14, rev-vdW-DF2 erred by 12% and RPBE by 5%. They take the lowest calculated coverage, which can be below the measured one. In r²SCAN+rVV10, eight changes of a work function, ionisation energy or electron affinity were off by a mean 38% (0.51 eV, against a mark of 25%), and 11 of 12 measured signs were right. The largest error was 87% (2.6 eV), for O on diamond, where the search found a rebuilt layer that the real surface needn't have. No binding energy was checked on a semiconductor. Against nine measured enthalpies of reactions among main-group gases, the bare electronic energies were off by a mean 2% (0.16 eV) in r²SCAN+rVV10, 8% in RPBE, 5% in rev-vdW-DF2 and 2% in HSE06. Against four of tungsten's fluorides, which also lack spin–orbit coupling, r²SCAN+rVV10 overbound by a mean 7% (0.9 eV). Removal energies haven't been checked against measurements, and aren't etch rates. They can jump by several eV between coverages, with how well the hole heals. Of about 1,600 whose remaining atoms another calculation also reached, a fifth were over 10% lower with the rest in its lowest known form. RPBE's removal energies can be far below the others'. In one test each on Si, TiN and HfO₂, relaxing the slabs in RPBE at its own volume raised them by 1, 5 and 19% (up to 0.65 eV), which closed under a fifth of that difference. A second search, twice as hard and from another seed, ended over 0.05 eV a cell above or below the first in 3 of 78 plain overlayers, and in 33 of 76 rebuilt layers. Those 33 differed by a median 3% of the mean reaction energy (0.04 eV), and four by over 10%. On the same structures and one k-point, VASP differed from our DFT code by a mean 0.7% in both 173 reaction energies (0.01 eV) and 100 removal energies (0.03 eV).", "lowest_structure_in_r²SCAN+rVV10": "The added atoms lie on the surface, and break none of its back bonds.", "reaction_energies_eV (negative is downhill)": [{"reaction": "Br(surface) + HF(g) → F(surface) + HBr(g)", "mean_from_the_starting_surface": {"r²SCAN+rVV10": -0.15, "RPBE": -0.33, "rev-vdW-DF2": -0.12, "HSE06": -0.21}, "methods_on_its_sign": "they agree", "mean_from_2_to_4_in_the_cell": {"r²SCAN+rVV10": -0.14, "RPBE": -0.29, "rev-vdW-DF2": -0.1, "HSE06": -0.19}}, {"reaction": "Br(surface) + 1/2 F₂(g) → F(surface) + 1/2 Br₂(g)", "mean_from_the_starting_surface": {"r²SCAN+rVV10": -2.44, "RPBE": -2.56, "rev-vdW-DF2": -2.39, "HSE06": -2.57}, "methods_on_its_sign": "they agree"}], "taking_off_an_atom": {"about": "The energy to take one atom of the surface into the gas, alone or with ligands from within 5 Å. PET-MAD-S ranked up to 12 unlike atoms that have enough within that reach, mostly with only their own and the nearest others, and DFT relaxed what the easiest of those left behind. That had no further search, so each value is an upper bound on its reaction's energy in this cell. A lone atom was taken from a modified site. Bonds and moves are net changes, since a like atom can drop into the hole. Only these products were tried.", "from_this_surface": [{"leaves_as": "SiF(g)", "its_unpaired_electrons_in_r²SCAN+rVV10": 1, "energy_eV": {"r²SCAN+rVV10": 6.12, "RPBE": 5.14, "rev-vdW-DF2": 5.59, "HSE06": 5.99}, "methods_on_the_sign": "they agree", "bonds_cut": {"Si–Si": 3}, "its_ligands": "It had 1 of its 1 ligand already.", "atoms_tried": 3, "largest_move_of_the_rest_Å": 0.93}, {"leaves_as": "SiF₂(g)", "its_unpaired_electrons_in_r²SCAN+rVV10": 0, "energy_eV": {"r²SCAN+rVV10": 4.96, "RPBE": 3.98, "rev-vdW-DF2": 4.15, "HSE06": 4.7}, "methods_on_the_sign": "they agree", "bonds_cut": {"Si–Si": 3, "Si–Br": 1, "Si–F": 2}, "net_bonds_gained_by_the_rest": {"Si–Br": 1}, "its_ligands": "It had none of its 2 ligands, and took 2 from other atoms.", "atoms_tried": 2, "largest_move_of_the_rest_Å": 2.07}, {"leaves_as": "SiF₄(g)", "its_unpaired_electrons_in_r²SCAN+rVV10": 0, "energy_eV": {"r²SCAN+rVV10": 4.53, "RPBE": 3.91, "rev-vdW-DF2": 4.18, "HSE06": 4.42}, "methods_on_the_sign": "they agree", "bonds_cut": {"Si–Si": 3, "Si–Br": 1, "Si–F": 4}, "net_bonds_gained_by_the_rest": {"Si–Br": 1}, "its_ligands": "It had none of its 4 ligands, and took 4 from other atoms.", "atoms_tried": 1, "largest_move_of_the_rest_Å": 2.09, "with_the_rest_in_its_lowest_known_form": {"about": "Another calculation reached a lower structure of the remaining atoms, from another starting surface on the same held atoms. Getting there from this one may take several hops, which weren't calculated.", "energy_eV": {"r²SCAN+rVV10": 4.38, "RPBE": 3.41, "rev-vdW-DF2": 3.88, "HSE06": 4.22}}}], "from_the_starting_surface": [{"leaves_as": "SiBr(g)", "its_unpaired_electrons_in_r²SCAN+rVV10": 1, "energy_eV": {"r²SCAN+rVV10": 6.14, "RPBE": 4.78, "rev-vdW-DF2": 5.68, "HSE06": 5.77}, "methods_on_the_sign": "they agree", "bonds_cut": {"Si–Si": 3}, "its_ligands": "It had 1 of its 1 ligand already.", "atoms_tried": 2, "largest_move_of_the_rest_Å": 1.47}]}, "the_modified_layer": {"about": "All in r²SCAN+rVV10, as means over each group. For the surface's own atoms, two numbers are the values before and after the modification. Bonds are judged by distance. A back bond joins two of the starting surface's atoms, other than H and terminal groups, and counts as broken once it's 25% longer or another atom has gone into it. ICOHP (more negative for a stronger covalent bond, and not a bond energy) and the bond order ICOBI come from our DFT code's own, still provisional projection, and compare only between bonds of the same elements. Bader's charges are left out where their basins are in doubt. Löwdin's depend on the projection, and show only trends.", "added_atoms": [{"atoms": "4 F, bonded to 1 Si", "height_over_those_Å": 1.51, "Bader_charge_e": -0.88, "Löwdin_charge_e": -0.46, "F–Si": {"length_Å": 1.601, "ICOHP_eV": -8.15, "ICOBI": 0.67}}], "lowest_and_highest_added_atom_over_the_starting_top_Å": [-0.59, -0.59], "mean_distance_to_the_nearest_like_added_atom_Å": {"F": 5.19}, "the_surface's_atoms": [{"atoms": "4 Si, bonded to 1 F of the added atoms", "rise_Å": 0.01, "Bader_charge_e": [0.64, 0.91], "change_of_Löwdin_charge_e": 0.42, "back_bonds_an_atom": {"before": 3.0, "kept": 3.0}, "kept_back_bonds": {"to": "Si", "length_Å": [2.374, 2.379], "ICOHP_eV": [-5.28, -5.42], "ICOBI": [0.878, 0.875]}}], "broken_back_bonds_in_the_cell": 0}, "levels_eV": {"about": "The edges are the highest filled and lowest empty levels on the mesh, from the vacuum over the top face. The whole slab's are often states of its untreated back, so the upper half's take only levels with a third or more of their weight above about the starting slab's middle, and can jump by 1 eV or more as a level crosses that share. They are a thin slab's, which may be surface states, and aren't the bulk's ionisation energy or electron affinity.", "edges": {"r²SCAN+rVV10": {"before": {"whole_slab": [-5.92, -4.67], "upper_half": [-5.92, -4.67]}, "after": {"whole_slab": [-6.26, -5.0], "upper_half": [-6.26, -5.0]}}, "HSE06": {"before": {"whole_slab": [-6.23, -4.54], "upper_half": [-6.23, -4.54]}, "after": {"whole_slab": [-6.6, -4.9], "upper_half": [-6.6, -4.9]}}}, "rise_of_the_vacuum_level_over_the_held_atoms'_potential": {"r²SCAN+rVV10": 0.3, "RPBE": 0.33, "rev-vdW-DF2": 0.31, "HSE06": 0.33}}, "other_structures": {"others_that_r²SCAN+rVV10_relaxed_to_within_0.01_to_0.2_eV_a_cell": 2, "some_with_other_sites_or_bonds (which needn't be the next lowest)": [{"r²SCAN+rVV10_energy_above_this_one_eV_a_cell": 0.53, "added_atoms": "4 F bonded to 1 Si. Broken bonds of the surface's own: 2. New ones: 2."}]}, "structure": {"about": "Relaxed in r²SCAN+rVV10, in Cartesian Å, and without its 56 deepest atoms.", "cell": [[10.872, 0.0, 0.0], [0.0, 10.872, 0.0], [0.0, 0.0, 31.0]], "added": ["F 2.84 5.31 12.45", "F 8.28 10.75 12.45", "F 8.03 5.56 12.45", "F 2.59 0.13 12.45"], "others": ["Br 10.79 2.81 12.99", "Br 5.35 8.24 12.99", "Br 5.52 2.63 12.99", "Br 0.09 8.06 12.99", "Si 3.23 4.93 10.94", "Si 8.66 10.36 10.94", "Si 7.64 5.95 10.94", "Si 2.21 0.51 10.94", "Si 5.93 7.66 10.93", "Si 10.38 8.65 10.93", "Si 0.50 2.22 10.93", "Si 4.94 3.21 10.93", "Si 4.14 6.73 9.72", "Si 9.57 1.29 9.72", "Si 1.43 4.02 9.72", "Si 6.86 9.45 9.72", "Si 6.73 4.14 9.72", "Si 1.30 9.58 9.72", "Si 4.01 1.42 9.72", "Si 9.45 6.86 9.72"]}, "beyond_DFT": {"method": "The RPA is exact exchange and the random-phase approximation's correlation on PBEsol's orbitals, in our DFT code, as single points without spin on the r²SCAN+rVV10 structures, and rSE adds renormalised single excitations. The slabs have one shifted k-point, or 2×2 where that needed a large correction, and 10 Å or more of vacuum, and the response a cutoff of 200 eV, with our DFT code's own corrections for the mesh and that cutoff. A 2×2 mesh moved three such energies by at most 2%, and six with large corrections by 1 to 22% (about 0.02 eV at most). 400 eV moved three on Si(100) by about 1%. These values haven't been checked against measurements.", "k_mesh": "1×1", "reaction": "Br(surface) + HF(g) → F(surface) + HBr(g)", "mean_from_the_starting_surface_eV": {"RPA": -0.09, "RPA+rSE": -0.2}}, "run_times": ["r²SCAN+rVV10 relaxation of the starting surface in our DFT code, with other functionals' single points (80 atoms): 328 s on 16 vCPUs (AMD EPYC).", "r²SCAN+rVV10 relaxations of a gas in our DFT code, with other functionals' single points, 8 runs (2 to 5 atoms): 69 to 1,851 s each on 8 vCPUs (AMD EPYC).", "relaxations with the treatment undone, on the learned potential PET-MAD-S (1.6): 192 s on 16 vCPUs (Intel Xeon).", "r²SCAN+rVV10 relaxations of the surfaces that products leave behind, in our DFT code, with other functionals' single points, 4 runs (75 to 78 atoms): 2,011 to 5,297 s each on 16 vCPUs (Intel Xeon).", "HSE06 single points in our DFT code, from r²SCAN+rVV10's states, 3 runs (78 to 80 atoms): 43 to 98 s each on one H100.", "basin hopping on the learned potentials PET-MAD-XS and PET-MAD-S (1.6), 2 runs (80 atoms): 622 to 631 s each on 16 vCPUs (Intel Xeon).", "r²SCAN+rVV10 relaxations of a coverage's candidates in our DFT code, with other functionals' single points (80 atoms): 819 s on 16 vCPUs (AMD EPYC).", "the RPA on PBEsol's orbitals, in our DFT code, 2 runs (80 atoms): 35 s each on one H100.", "the RPA on PBEsol's orbitals, in our DFT code, 2 runs (2 atoms): 10 to 13 s each on one H200."]}